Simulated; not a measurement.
{"reaction": "ZrH(NMe2)3 → Zr(NMe2)3 + H", "what": "Loss of H from tris(dimethylamido)hydridozirconium as a radical, in the gas", "ligands": {"NMe2": "dimethylamido"}, "about": "Each species is calculated as one uncharged molecule in vacuum, in its lowest form found, whatever its form in a real solid, liquid or vapour. Molecules are chosen to fill series, and some have never been made.", "series": ["Loss of H from MH(NMe2)3 as a radical, in the gas", "Loss of X from Zr(NMe2)3X as a radical, in the gas", "Loss of H from ZrHZ3 as a radical, in the gas"], "method": {"program": "The DFT code, in Gaussian basis sets, with all electrons and scalar relativity (X2C).", "structures": "Shapes, conformers and spins were searched with the learned potential OrbMol-v2. The lowest few of each spin were then relaxed in PBE0-D3(BJ), which also gave the harmonic vibrations. That used x2c-TZVPPall on C and H, and the energies' basis on other atoms.", "energies": "Single points on those structures, each with a search for lower electronic states, in x2c-TZVPPall (quadruple zeta from K on) with added diffuse functions, and with no counterpoise correction. Open shells are unrestricted, and so is a singlet where that lowers it. Each species has the spin that is lowest in ωB97M-V, which is the main method. ωB97M(2) is a double hybrid. Its second-order term can fail badly for a partly filled d shell, above all in the first row.", "CCSD(T)": "On restricted Hartree–Fock orbitals, in x2c-TZVPPall, plus MP2's change on going to x2c-QZVPPall with added diffuse functions. Hf to Hg instead have cc-pwCVTZ-PP and cc-pwCVQZ-PP, with core potentials. The valence is correlated, with any shells just under it, and the rest is frozen. It isn't extrapolated to a complete basis.", "thermal_terms": "An ideal gas at 1 bar, of rigid rotors with PBE0-D3(BJ)'s unscaled harmonic vibrations. The entropy of modes under about 100 cm⁻¹ is damped by Grimme's formula. Only one conformer counts, so entropies and free energies of floppy molecules are rough. All the methods share these terms, and the spin–orbit shift.", "charges_and_bond_orders": "Intrinsic charges and spin populations come from the DFT code's own form of intrinsic atomic orbitals, and bond orders are Wiberg–Mayer indices in similar orbitals.", "spin_orbit_coupling": "Its shift is that of self-consistent two-component PBE0, in a triple-zeta basis with spin–orbit core potentials on heavy atoms. A light degenerate radical has its first-order lowering instead, and a free F, Cl or Br atom has its hydride's shift plus that lowering (an atom's from the DFT code's built-in PBE atom)."}, "check_against_measurements": "This reaction counts as unchecked, as the check had too few cases like it. On 30 measured transition metals' bond enthalpies (nearly all to F, Cl or methyl, and none of them to Zr or Hf), ωB97M-V is off by a mean of 18 kJ/mol (4.8%), and passes the marks that were set beforehand.", "check_of_the_search": "Of 139 random reactions that were searched again, with 2.5 times the effort and other random starts, 0 of 263 species and 2 of 32 saddles came out over 4 kJ/mol lower. The largest fall in a barrier was 41 kJ/mol (13%). The reaction enthalpies moved by a mean of 0.1 kJ/mol (0.04%). That leaves out 1 whose repeat hadn't ended.", "products_less_reactants": {"enthalpy_at_298_K_kJ_per_mol": {"ωB97M-V": 329.4, "PBE0-D3(BJ)": 308.4, "r²SCAN-D4": 311.8, "ωB97M(2)": 324.1, "CCSD(T)": 324.7}, "agreement": "The 5 values agree on its sign. They span 21 kJ/mol, or 6% of ωB97M-V's.", "its_parts_kJ_per_mol": {"ωB97M-V electronic energy": 340.0, "spin–orbit shift": 0.0, "PBE0-D3(BJ) zero-point energy": -16.0, "heating to 298 K": 5.4}, "PBE0-D3(BJ)_entropy_at_298_K_J_per_mol_K": 115, "ωB97M-V_Gibbs_energy_at_1_bar_kJ_per_mol": {"298 K": 295, "500 K": 272, "700 K": 248}, "D3(BJ)_dispersion's_part_of_PBE0's_value_kJ_per_mol": 4.4}, "the_broken_bond_in_PBE0-D3(BJ)": {"ligand": "H", "distances_Å": {"Zr–H": 1.895}, "bond_order": 0.79, "relaxed_force_constant_N_per_m": 138, "ligand's_intrinsic_charge_e": -0.39, "ligand's_Bader_charge_e": -0.6, "electronic_energy_to_part_the_unrelaxed_fragments_kJ_per_mol": 329, "their_relaxation_afterwards_kJ_per_mol": {"the rest": -11, "the ligand": 0}}, "ceilings_on_the_rate": {"method": "A rough ceiling, as no path was searched: the equilibrium constant, times the rate at which the two products would rejoin if every collision of hard spheres 5 Å across did so, and at most kT/h. A barrier to rejoining, a change of spin or the need to line up makes the real rate lower, perhaps by powers of ten. It's the forward rate alone, in the high-pressure limit, so a small molecule at a reactor's pressure can be far slower, and a surface far faster. The rates aren't checked against measurements, and an error of 10 kJ/mol changes one 8-fold at 300 °C. The methods share their entropies, whose error can be tenfold too, and isn't in the spread.", "200 °C": {"log10_of_the_rate_per_s": {"ωB97M-V": -19.7, "PBE0-D3(BJ)": -17.4, "r²SCAN-D4": -17.8, "ωB97M(2)": -19.2, "CCSD(T)": -19.2}, "spread_across_methods_in_powers_of_ten": 2.3, "in_ωB97M-V": {"set_by": "the products' parting", "ΔH_kJ_per_mol": 331, "log10_of_the_prefactor_of_exp(−ΔH/RT)_per_s": 16.8}}, "300 °C": {"log10_of_the_rate_per_s": {"ωB97M-V": -13.4, "PBE0-D3(BJ)": -11.5, "r²SCAN-D4": -11.8, "ωB97M(2)": -12.9, "CCSD(T)": -13.0}, "spread_across_methods_in_powers_of_ten": 1.9, "in_ωB97M-V": {"set_by": "the products' parting", "ΔH_kJ_per_mol": 331, "log10_of_the_prefactor_of_exp(−ΔH/RT)_per_s": 16.8}}, "400 °C": {"log10_of_the_rate_per_s": {"ωB97M-V": -9.0, "PBE0-D3(BJ)": -7.3, "r²SCAN-D4": -7.6, "ωB97M(2)": -8.6, "CCSD(T)": -8.6}, "spread_across_methods_in_powers_of_ten": 1.6, "in_ωB97M-V": {"set_by": "the products' parting", "ΔH_kJ_per_mol": 331, "log10_of_the_prefactor_of_exp(−ΔH/RT)_per_s": 16.7}}}, "species": [{"species": "ZrH(NMe2)3", "name": "tris(dimethylamido)hydridozirconium", "formula": "C6H19N3Zr", "spin": "singlet", "starts_relaxed": {"by the learned potential": 32, "by DFT, until clearly higher": 1}, "in_PBE0-D3(BJ)": {"bonds_to_the_centre": [{"ligand": "H", "count": 1, "distances_Å": {"Zr–H": 1.895}, "bond_order": 0.79, "relaxed_force_constant_N_per_m": 138, "ligand's_intrinsic_charge_e": -0.39}, {"ligand": "NMe2", "count": 3, "distances_Å": {"Zr–N": 2.027}, "bond_order": 1.02, "relaxed_force_constant_N_per_m": 295, "ligand's_intrinsic_charge_e": -0.29}], "angles_degrees": {"H–Zr–N": [106], "N–Zr–N": [112]}, "centre's_charge_e": {"intrinsic": 1.26, "Bader": 2.29}, "dipole_moment_D": 2.25, "highest_filled_level_eV": -6.14, "orbital_gap_eV": 5.85, "zero_point_energy_kJ_per_mol": 655.4, "entropy_at_298_K_J_per_mol_K": 526, "strongest_harmonic_infrared_bands_[cm⁻¹,km/mol]": [[569, 270], [977, 373], [1570, 390], [2975, 400], [3013, 220]], "atoms_Å": "Zr 0.000 0.000 0.000; H -0.863 1.528 0.715; C 2.307 0.730 -2.099; N 0.935 0.617 -1.690; C 0.005 1.064 -2.700; H 2.513 0.130 -2.997; H 2.577 1.770 -2.335; H 2.974 0.381 -1.309; H 0.076 0.467 -3.621; H -1.031 0.986 -2.342; H 0.164 2.116 -2.969; C 1.421 -1.821 2.222; N 1.306 -0.637 1.416; C 2.342 0.332 1.683; H 1.364 -1.590 3.295; H 2.378 -2.335 2.051; H 0.622 -2.526 1.987; H 2.207 1.232 1.068; H 3.345 -0.063 1.465; H 2.333 0.666 2.729; C -1.991 -1.968 -1.564; N -1.457 -1.359 -0.378; C -2.120 -1.797 0.829; H -3.058 -1.741 -1.695; H -1.894 -3.063 -1.536; H -1.461 -1.614 -2.451; H -1.702 -1.291 1.711; H -3.193 -1.565 0.816; H -2.011 -2.878 0.992"}}, {"species": "Zr(NMe2)3", "name": "tris(dimethylamido)zirconium", "formula": "C6H18N3Zr", "spin": "doublet", "⟨S²⟩_in_ωB97M-V": 0.752, "starts_relaxed": {"by the learned potential": 32, "by DFT, until clearly higher": 1}, "in_PBE0-D3(BJ)": {"bonds_to_the_centre": [{"ligand": "NMe2", "count": 3, "distances_Å": {"Zr–N": 2.038}, "bond_order": 1.01, "relaxed_force_constant_N_per_m": 280, "ligand's_intrinsic_charge_e": -0.32}], "angles_degrees": {"N–Zr–N": [120]}, "centre's_charge_e": {"intrinsic": 0.97, "Bader": 1.82}, "centre's_intrinsic_spin_population": 1.06, "dipole_moment_D": 0.15, "highest_filled_level_eV": -3.89, "orbital_gap_eV": 3.01, "zero_point_energy_kJ_per_mol": 639.4, "entropy_at_298_K_J_per_mol_K": 526, "strongest_harmonic_infrared_bands_[cm⁻¹,km/mol]": [[549, 135], [982, 383], [1288, 153], [2968, 727], [3006, 228]], "atoms_Å": "Zr 0.000 0.000 0.000; C 1.768 2.464 -0.883; N 0.737 1.900 -0.054; C 0.171 2.877 0.843; H 2.158 1.722 -1.584; H 1.389 3.305 -1.481; H 2.613 2.841 -0.289; H 0.935 3.313 1.503; H -0.584 2.424 1.495; H -0.311 3.705 0.303; C -2.217 -1.719 1.071; N -1.838 -0.353 0.808; C -2.877 0.574 1.168; H -1.401 -2.409 0.830; H -3.095 -2.025 0.484; H -2.457 -1.877 2.132; H -3.108 0.536 2.243; H -2.591 1.600 0.924; H -3.810 0.362 0.627; C 2.380 -1.300 -1.291; N 0.989 -1.499 -0.965; C 0.509 -2.780 -1.409; H 2.557 -1.315 -2.376; H 3.017 -2.074 -0.840; H 2.740 -0.338 -0.911; H -0.555 -2.899 -1.192; H 0.632 -2.901 -2.495; H 1.046 -3.610 -0.926"}}, {"species": "H", "name": "hydrogen atom", "formula": "H", "smiles": "[H]", "spin": "doublet", "⟨S²⟩_in_ωB97M-V": 0.75}], "run_times": ["search over shapes, conformers and spins, with the learned potential OrbMol-v2, 2 runs (28 to 29 atoms): 146 to 191 s each on 4 vCPUs (AMD EPYC).", "PBE0-D3(BJ) relaxations and vibrations, in the DFT code, 2 runs (28 to 29 atoms): 137 to 262 s each on 16 vCPUs (AMD EPYC).", "single points in four functionals, with PBE0's charges and bond orders, in the DFT code, 2 runs (28 to 29 atoms): 167 to 202 s each on 16 vCPUs (AMD EPYC).", "PBE0-D3(BJ) relaxations and vibrations, in the DFT code (1 atoms): 4 s on 4 vCPUs (Intel Xeon).", "single points in four functionals, with PBE0's charges and bond orders, in the DFT code (1 atoms): 7 s on 4 vCPUs (Intel Xeon).", "PBE0 single points without and with spin–orbit coupling, in the DFT code, 2 runs (28 to 29 atoms): 17 to 133 s each on 8 vCPUs (AMD EPYC).", "CCSD(T) in a triple-zeta basis, and MP2 in a quadruple-zeta one, in the DFT code, 2 runs (28 to 29 atoms): 46 to 113 s each on one H200.", "PBE0 single points without and with spin–orbit coupling, in the DFT code (1 atoms): 3 s on 4 vCPUs (AMD EPYC).", "CCSD(T) in a triple-zeta basis, and MP2 in a quadruple-zeta one, in the DFT code (1 atoms): 2 s on 4 vCPUs (AMD EPYC).", "PBE0-D3(BJ) single points of the two unrelaxed fragments, in the DFT code (28 atoms): 55 s on 8 vCPUs (AMD EPYC)."]}